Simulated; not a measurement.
{"material": "amorphous SiO₂/largely crystalline HfO₂ with an oxide layer of 75% B and 25% Nb", "family": "dipole layers between amorphous silica and largely crystalline hafnia", "design": {"dopant": "Nb", "codopant": "B", "share": 75}, "added_cations_1e14_per_cm2": {"B": 5.44, "Nb": 1.81}, "method": "Learned potentials made this structure. NEP89 quenched the two films, and PET-MAD relaxed them, and then, with every mass set to 25 u, melted the middle of the stack at 5000 K, held it at 3200 K for 4.5 ps, cooled it to 1400 K in 9 ps and then to 100 K, and relaxed it. r²SCAN at 500 eV (PAW, Γ point, dipole correction) then relaxed it for up to 12 steps, towards 0.12 eV/Å. Atoms tagged 0 stayed where the potentials put them, and those tagged 2 moved as one body. The undoped stacks' and crystalline oxides' values were calculated beforehand in the DFT code, with the same PAW files. A threshold shift is the vacuum step of a blank, which is the same stack with a layer of HfO₂, less this stack's.", "check_against_measurements": "This method missed its check: for six elements, differences between mean shifts were 0.32 V off, where 0.25 was allowed and predicting no change gives 0.44. That supports a large change's direction, and not its size. The other quantities are unchecked. No measured shift was compared for B. No measured shift was compared for Nb.", "limits": "There is no silicon channel, gate metal or fixed charge, and the layer was put at the interface by hand. The potentials have no explicit long-range electrostatics. PET-MAD's energies favour large dipoles more than r²SCAN's do, so it probably exaggerates differences between layers. The slab's free faces can set its gap. The melt's height is fixed by an assumed volume for each oxide, which the added thickness mostly repeats.", "note": "This is one small glass. Its step scatters from glass to glass by 0.6 to 1.2 V, depending on the layer, so only the mean of many is a prediction. A state's shares are as the DFT code divides it among the atoms, and another division would give other shares.", "zero_of_the_shifts": "The blank only adds HfO₂ to HfO₂, which should shift nothing, yet its vacuum step lies 0.26 ± 0.05 V from that of the stack with no layer, for an unknown cause. So the zero of these shifts is unsure by about that much, and those from the blank were mostly more negative than the measured ones. This layer's mean shift is negative from the blank and positive from the stack with no layer, so the calculation doesn't show which way it moves a threshold.", "threshold_shift_of_all_cells_V": {"mean": -0.099, "standard_error": 0.079, "cells": 126, "mean_from_the_stack_with_no_layer": 0.168}, "r2SCAN": {"vacuum_step_hafnia_less_silica_eV": -1.464, "slab_gap_eV": 3.615, "highest_filled_state_shares": {"Si": 0.0, "O": 0.94, "Hf": 0.05, "B": 0.0, "Nb": 0.0}, "lowest_empty_state_shares": {"Si": 0.0, "O": 0.33, "Hf": 0.07, "B": 0.02, "Nb": 0.58}, "threshold_shift_V": -0.136, "largest_force_left_eV_per_angstrom": 0.045, "dopants": {"B": {"effective_coordination_number": 2.98, "oxygen_bond_angstrom": 1.375, "share_of_its_oxygens_on_Si": 0.24, "share_of_its_oxygens_on_Hf": 0.53}, "Nb": {"effective_coordination_number": 4.34, "oxygen_bond_angstrom": 1.903, "share_of_its_oxygens_on_Si": 0.0, "share_of_its_oxygens_on_Hf": 0.56}}, "Si_O_Si_bridges": 46, "oxygens_on_one_Si": 4, "O_O_bonds": 0}, "structure_from_the_learned_potentials": {"cell_angstrom": [10.5, 10.5, 29.0], "elements": "Si Si Si Si O Si O O O O O O O O Si O Si O O O O Si Si O Si O Si Si O Si O Si O O Si O O Si Si O Si O O O Si O Si O O O O O O O O Si O O O Si O O O O O O Si O O O Si O O O O Hf Hf Hf O O Hf O Hf O Hf O O Hf O O Hf Hf O O Hf Hf O O Hf Hf O O O O Hf O O Hf O Hf O O Hf O O O O O O O Hf O O O O Hf Hf O O O O O Hf Hf O O O O O O O O Hf Hf B O O O O Nb O O O B O B B O O O O B Nb O B O", "tags": "1011010101001010100110011001000000101001000111001101111100101101010111101222222221111221111221211111112211122121212122121112112122111222121222221111111111111111111111", "positions_angstrom": [[5.603, 1.015, 11.022], [0.029, 0.477, 6.303], [3.079, 1.33, 12.562], [1.304, 1.176, 9.916], [0.359, 4.674, 5.664], [9.54, 2.713, 10.994], [9.82, 3.483, 7.686], [9.269, 1.313, 11.733], [0.684, 6.24, 7.873], [6.95, 0.425, 11.714], [0.181, 1.954, 5.651], [3.672, 9.9, 7.955], [10.133, 7.695, 10.033], [10.15, 7.222, 5.675], [4.733, 3.788, 9.623], [7.643, 7.976, 5.753], [10.267, 6.27, 9.206], [6.54, 6.491, 7.551], [8.519, 3.264, 5.383], [5.317, 0.075, 9.749], [1.291, 8.395, 12.042], [5.299, 6.483, 8.563], [2.772, 0.63, 7.354], [3.256, 2.87, 13.007], [8.458, 10.464, 11.364], [7.267, 3.893, 7.605], [9.726, 9.904, 8.824], [3.132, 5.123, 11.751], [4.418, 3.445, 8.054], [9.18, 8.419, 6.179], [9.658, 9.838, 5.504], [4.358, 3.107, 6.484], [4.987, 6.878, 5.472], [2.139, 1.494, 8.582], [0.21, 5.18, 11.891], [1.559, 10.446, 6.511], [3.683, 8.272, 13.219], [0.732, 6.16, 6.243], [6.57, 6.749, 5.962], [5.179, 7.974, 9.185], [3.713, 6.039, 6.135], [9.44, 8.628, 7.798], [3.912, 6.239, 7.739], [5.503, 2.566, 10.437], [4.348, 9.354, 9.352], [3.196, 6.649, 11.226], [8.556, 4.02, 8.56], [9.779, 0.637, 7.747], [4.556, 0.787, 12.244], [9.981, 6.559, 12.383], [2.232, 6.563, 5.742], [0.342, 2.445, 10.092], [5.524, 5.238, 9.601], [9.173, 9.154, 12.055], [8.388, 3.192, 9.942], [10.265, 8.005, 11.658], [7.074, 5.351, 5.312], [8.817, 5.601, 8.883], [9.777, 3.872, 12.109], [9.993, 3.36, 6.074], [0.49, 5.31, 10.29], [2.214, 1.146, 11.23], [3.708, 4.437, 5.787], [0.566, 10.213, 9.725], [3.584, 1.677, 6.395], [1.688, 4.97, 12.503], [7.146, 3.866, 5.98], [3.383, 4.121, 10.487], [3.34, 9.123, 10.611], [8.452, 10.119, 9.776], [2.882, 8.128, 11.814], [5.812, 2.971, 5.75], [9.278, 6.461, 18.199], [0.724, 6.696, 23.635], [7.727, 6.695, 23.628], [4.227, 0.077, 22.157], [5.976, 2.741, 23.258], [7.726, 0.078, 22.159], [5.976, 4.212, 21.865], [9.478, 6.74, 21.672], [9.475, 2.741, 23.265], [3.205, 10.084, 17.836], [6.54, 6.602, 16.099], [7.644, 8.066, 19.897], [9.681, 7.654, 19.705], [5.977, 6.739, 21.672], [9.477, 4.212, 21.874], [4.387, 4.165, 18.237], [8.425, 7.359, 15.807], [4.324, 5.35, 20.015], [9.76, 1.207, 16.055], [7.727, 5.326, 22.155], [7.722, 3.889, 23.685], [0.465, 2.894, 19.885], [0.726, 5.328, 22.161], [9.598, 1.165, 19.384], [7.66, 0.515, 19.856], [9.476, 9.441, 18.798], [1.635, 3.415, 16.944], [2.111, 1.594, 19.699], [1.272, 2.22, 15.354], [5.575, 2.829, 16.797], [2.473, 1.492, 21.675], [2.475, 9.465, 21.874], [7.465, 9.494, 18.413], [0.786, 0.191, 20.064], [2.557, 5.174, 18.093], [0.724, 0.079, 22.161], [5.978, 1.489, 21.675], [5.993, 6.783, 19.456], [2.472, 6.743, 21.677], [10.436, 0.68, 14.254], [4.226, 5.327, 22.156], [7.865, 5.352, 20.044], [4.228, 6.694, 23.631], [3.866, 0.364, 19.932], [9.475, 9.463, 21.869], [4.227, 3.886, 23.683], [5.57, 0.094, 18.258], [5.977, 9.461, 21.868], [6.628, 1.956, 18.373], [9.702, 4.919, 14.956], [8.43, 2.835, 18.841], [0.726, 1.446, 23.636], [0.658, 9.938, 16.461], [9.591, 4.476, 19.292], [2.476, 2.74, 23.261], [8.168, 0.572, 17.23], [7.725, 9.137, 23.686], [0.723, 9.138, 23.686], [0.577, 5.801, 20.07], [2.934, 2.566, 18.202], [2.611, 6.596, 19.517], [2.475, 7.991, 23.262], [4.227, 9.136, 23.685], [0.726, 3.889, 23.688], [0.317, 1.73, 17.709], [7.726, 1.446, 23.634], [0.904, 7.186, 16.132], [4.225, 1.444, 23.63], [2.476, 4.213, 21.872], [9.475, 1.492, 21.678], [5.976, 7.989, 23.258], [9.475, 7.99, 23.258], [4.014, 8.001, 14.537], [4.313, 4.906, 12.89], [5.414, 2.946, 19.416], [3.178, 8.439, 15.55], [8.743, 2.811, 15.533], [1.941, 8.846, 16.956], [2.291, 0.647, 13.791], [4.255, 7.762, 19.33], [1.366, 7.991, 18.673], [4.772, 3.262, 15.751], [5.747, 5.578, 17.739], [4.252, 3.675, 13.468], [1.18, 1.176, 14.401], [3.601, 3.89, 16.143], [5.162, 7.328, 14.878], [7.452, 4.845, 15.651], [5.128, 3.243, 14.443], [4.242, 10.424, 18.684], [9.869, 6.266, 16.294], [10.483, 4.504, 17.402], [8.577, 4.139, 15.329], [6.486, 7.936, 17.638]]}, "structure_after_r2SCAN": {"cell_angstrom": [10.5, 10.5, 29.0], "elements": "Si Si Si Si O Si O O O O O O O O Si O Si O O O O Si Si O Si O Si Si O Si O Si O O Si O O Si Si O Si O O O Si O Si O O O O O O O O Si O O O Si O O O O O O Si O O O Si O O O O Hf Hf Hf O O Hf O Hf O Hf O O Hf O O Hf Hf O O Hf Hf O O Hf Hf O O O O Hf O O Hf O Hf O O Hf O O O O O O O Hf O O O O Hf Hf O O O O O Hf Hf O O O O O O O O Hf Hf B O O O O Nb O O O B O B B O O O O B Nb O B O", "tags": "1011010101001010100110011001000000101001000111001101111100101101010111101222222221111221111221211111112211122121212122121112112122111222121222221111111111111111111111", "positions_angstrom": [[5.579, 1.025, 11.022], [0.029, 0.477, 6.303], [3.068, 1.34, 12.546], [1.294, 1.182, 9.909], [0.359, 4.674, 5.664], [9.524, 2.708, 10.979], [9.82, 3.483, 7.686], [9.25, 1.303, 11.701], [0.684, 6.24, 7.873], [6.931, 0.439, 11.707], [0.181, 1.954, 5.651], [3.672, 9.9, 7.955], [10.112, 7.698, 10.019], [10.15, 7.222, 5.675], [4.706, 3.798, 9.616], [7.643, 7.976, 5.753], [10.264, 6.27, 9.202], [6.54, 6.491, 7.551], [8.519, 3.264, 5.383], [5.305, 0.074, 9.758], [1.233, 8.422, 12.019], [5.299, 6.483, 8.563], [2.772, 0.63, 7.354], [3.253, 2.887, 12.956], [8.429, 10.461, 11.343], [7.267, 3.893, 7.605], [9.726, 9.904, 8.824], [3.06, 5.143, 11.68], [4.418, 3.445, 8.054], [9.18, 8.419, 6.179], [9.658, 9.838, 5.504], [4.358, 3.107, 6.484], [4.987, 6.878, 5.472], [2.139, 1.494, 8.582], [0.17, 5.178, 11.893], [1.559, 10.446, 6.511], [3.626, 8.286, 13.137], [0.732, 6.16, 6.243], [6.57, 6.749, 5.962], [5.179, 7.975, 9.193], [3.713, 6.039, 6.135], [9.44, 8.628, 7.798], [3.912, 6.239, 7.739], [5.459, 2.577, 10.449], [4.342, 9.352, 9.344], [3.086, 6.663, 11.146], [8.556, 4.02, 8.56], [9.779, 0.637, 7.747], [4.542, 0.78, 12.247], [9.94, 6.562, 12.37], [2.232, 6.563, 5.742], [0.333, 2.451, 10.086], [5.511, 5.239, 9.607], [9.11, 9.139, 12.039], [8.37, 3.182, 9.932], [10.217, 8.004, 11.642], [7.074, 5.351, 5.312], [8.817, 5.601, 8.883], [9.75, 3.863, 12.093], [9.993, 3.36, 6.074], [0.471, 5.312, 10.295], [2.213, 1.156, 11.213], [3.708, 4.437, 5.787], [0.554, 10.219, 9.732], [3.584, 1.677, 6.395], [1.653, 4.972, 12.5], [7.146, 3.866, 5.98], [3.327, 4.132, 10.43], [3.29, 9.137, 10.563], [8.436, 10.121, 9.758], [2.812, 8.143, 11.749], [5.812, 2.971, 5.75], [9.082, 6.505, 18.014], [0.512, 6.756, 23.46], [7.515, 6.756, 23.453], [4.015, 0.137, 21.982], [5.764, 2.802, 23.083], [7.514, 0.139, 21.984], [5.764, 4.272, 21.69], [9.266, 6.801, 21.497], [9.263, 2.801, 23.09], [3.008, 10.13, 17.668], [6.426, 6.608, 15.987], [7.427, 8.133, 19.735], [9.45, 7.683, 19.535], [5.766, 6.8, 21.497], [9.265, 4.272, 21.699], [4.184, 4.202, 18.081], [8.265, 7.452, 15.6], [4.107, 5.388, 19.843], [9.624, 1.195, 15.878], [7.515, 5.387, 21.98], [7.51, 3.949, 23.51], [0.258, 2.937, 19.703], [0.515, 5.389, 21.986], [9.393, 1.207, 19.184], [7.462, 0.541, 19.708], [9.281, 9.456, 18.622], [1.442, 3.481, 16.761], [1.905, 1.624, 19.521], [1.111, 2.235, 15.206], [5.42, 2.858, 16.707], [2.261, 1.553, 21.5], [2.263, 9.525, 21.699], [7.28, 9.538, 18.235], [0.571, 0.239, 19.894], [2.363, 5.232, 17.892], [0.512, 0.139, 21.986], [5.766, 1.549, 21.5], [5.797, 6.825, 19.289], [2.26, 6.803, 21.502], [10.376, 0.619, 14.106], [4.014, 5.388, 21.981], [7.657, 5.434, 19.862], [4.016, 6.754, 23.456], [3.663, 0.397, 19.765], [9.263, 9.524, 21.694], [4.015, 3.947, 23.508], [5.376, 0.11, 18.113], [5.765, 9.521, 21.693], [6.411, 1.984, 18.321], [9.678, 4.905, 14.768], [8.206, 2.881, 18.729], [0.514, 1.507, 23.461], [0.496, 9.961, 16.346], [9.387, 4.512, 19.112], [2.264, 2.801, 23.086], [8.036, 0.638, 17.122], [7.513, 9.198, 23.51], [0.511, 9.199, 23.511], [0.374, 5.834, 19.894], [2.71, 2.642, 18.046], [2.402, 6.622, 19.348], [2.263, 8.052, 23.087], [4.015, 9.196, 23.51], [0.514, 3.949, 23.513], [0.125, 1.779, 17.534], [7.514, 1.506, 23.459], [0.694, 7.218, 16.024], [4.013, 1.505, 23.455], [2.264, 4.274, 21.697], [9.264, 1.552, 21.503], [5.765, 8.05, 23.083], [9.263, 8.05, 23.083], [3.891, 7.975, 14.456], [4.271, 4.95, 12.788], [5.157, 2.982, 19.296], [3.032, 8.392, 15.447], [8.645, 2.794, 15.283], [1.767, 8.851, 16.822], [2.264, 0.663, 13.764], [4.05, 7.791, 19.133], [1.184, 8.037, 18.53], [4.663, 3.301, 15.64], [5.571, 5.592, 17.585], [4.233, 3.728, 13.38], [1.094, 1.16, 14.291], [3.455, 3.891, 15.969], [5.029, 7.282, 14.795], [7.561, 4.902, 15.739], [5.123, 3.344, 14.362], [4.043, 10.451, 18.52], [9.651, 6.301, 16.103], [10.271, 4.52, 17.241], [8.579, 4.135, 15.21], [6.331, 7.948, 17.469]]}, "run_times": ["melt and quench of 2 cells with the learned potential PET-MAD, 64 runs (166 atoms): 2,622 to 7,358 s each on 4 vCPUs (AMD EPYC, Intel Xeon).", "r²SCAN relaxation, 128 runs (166 atoms): 108 to 1,376 s each on 16 vCPUs (AMD EPYC, Intel Xeon).", "HSE06 single point, 4 runs (166 atoms): 600 to 848 s each on 16 vCPUs (AMD EPYC, Intel Xeon)."]}